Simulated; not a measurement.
{"formula": "ThPtSn", "space_group": "F-43m", "property": "band gap under pressure", "method": {"name": "r²SCAN, from cells of slightly less and more volume with the shape and atoms relaxed, at 0 K", "program": "dft", "known_error": "In our tests of r²SCAN on nine mostly stiff crystals without moments, the gap's dE/d ln V was on average 1.0 eV from the measured one and its dE/dP 7 meV per GPa, though a soft crystal's error per GPa can be many times that."}, "notes": ["The slopes leave out spin–orbit coupling, which can change them.", "The remaining notes are on the crystal's structure and ground state.", "In an intermetallic compound, boride, carbide or silicide of a transition metal, the gap in r²SCAN can be too wide as well as too narrow.", "With spin–orbit coupling a gap in r²SCAN is usually too narrow, so it needn't be nearer the real one than the gap without."], "caution": "Some of these results are doubtful; see the notes after them.", "values": {"gap_slope_with_pressure_meV_per_GPa": null, "gap_slope_with_log_volume_eV": null, "least_direct_gap_slope_with_log_volume_eV": -4.27, "hydrostatic_bulk_modulus_GPa": 117}, "structure": {"cell": {"a": 6.797}, "sites": [["Th", "4a", 0, 0, 0], ["Pt", "4c", 0.25, 0.25, 0.25], ["Sn", "4b", 0.5, 0.5, 0.5]], "relaxed_in": "r²SCAN", "starting_structure": "a calculated one from the Materials Project"}, "ground_state": {"method": "r²SCAN", "program": "dft", "energy_above_hull_meV_per_atom": 0, "band_gap_eV": 0.87, "band_gap_with_spin_orbit_eV": 0.74, "magnetic_order": "none"}, "notes_on_the_results": {"notes": ["With 2% less and more volume (steps of 0.02 in ln V), and the shape and atoms relaxed, the pressure changes by +2.45 and −2.23 GPa, which is a bulk modulus of 117 GPa.", "The r²SCAN gap changes by +24 meV when squeezed and by −75 meV when stretched. Those make no single slope, as the bottom of the conduction bands moves to another k-point when stretched. The squeezed side alone gives a dE/d ln V of −1.18 eV and the stretched side −3.75, and neither counts as a result.", "The least direct gap changes by +84 meV when squeezed and by −87 meV when stretched, so its dE/d ln V is −4.27 eV and its dE/dP is 36.5 meV per GPa."]}, "run_times": {"this_property": ["r²SCAN relaxation in a fixed cell, 3 runs (3 atoms, 8×8×8 k-mesh, 1 step): 6 to 10 s each on 4 vCPUs (AMD EPYC), summing to 24 s.", "r²SCAN single point with band energies, 3 runs (3 atoms, 7×7×7 k-mesh): from 6 s (bands at 22 k-points) to 7 s (bands at 21 k-points) on 4 vCPUs (AMD EPYC), summing to 19 s.", "Together these used 2.9 vCPU-minutes."]}}